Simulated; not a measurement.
{"formula": "CoPt2", "space_group": "Cmcm", "property": "relaxed structure and formation energy", "method": {"name": "r²SCAN", "program": "our DFT code", "known_error": "On magnetic metals in our tests, it missed measured formation enthalpies by 0.08 eV per atom and volumes by 2% on average. Its competing phases and elements may have used any of our builds. Put on one zero, their energies agreed within 0.13 meV per atom in nine of ten, but about one magnetic run in fifty ended in another state."}, "notes": ["A learned potential took the relaxation's first steps, and DFT finished it. No distortion of lower symmetry was looked for, except any that an order of spins or orbitals brings, so the crystal may be unstable against one.", "The values with spin–orbit coupling rest on a further run, with no atom moved and the spins started along c. All the others leave it out. In our tests on six compounds, our DFT code and VASP differed by 0.01 eV per atom on average in the coupling's effect on the formation energy.", "The hull is built from a list of measured and predicted phases of these elements, in the same method. Most of those were relaxed by a learned potential and then loosely by DFT, which in a few left the potential's cell as it was.", "In our tests the cohesive energies of 22 transition metals missed by 0.4 eV per atom on average, and a compound carries its elements' errors in proportion.", "The states at the Fermi level are averaged over about 0.1 eV.", "A label such as Pt1 counts that element's sites, in the structure's order.", "The formation energy is relative to ferromagnetic fcc Co (lower in r²SCAN than its usual form) and fcc Pt.", "r²SCAN puts the magnetic metals Cr, Fe and Co too low in energy beside many of their compounds, so one that has been made can seem unstable, most of all where that element is among its competing phases. In our tests, the formation energies of CoSb, Co₂P, Zr₂Co, HfCo₂, FeGe, FeSi and Cr₃Si lay about 0.1 to 0.2 eV per atom above measured ones, but those of Pt's alloys with Cr or Fe (CrPt₃, FePt, FePt₃ and Fe₃Pt) lay about as far below.", "A non-collinear magnetic order, of which none was calculated, may be lower.", "r²SCAN can give a metal moments that are too large, or that the real one lacks, and can choose the wrong order."], "caution": "Some of these results are doubtful; see the notes after them.", "structure": {"cell": {"a": 3.816, "b": 11.426, "c": 3.909}, "sites": [["Co", "4c", 0, 0.0809, 0.25], ["Pt", "4c", 0, 0.4207, 0.25], ["Pt", "4c", 0, 0.7446, 0.25]], "relaxed_in": "r²SCAN", "before_relaxation": {"source": "a calculated one from the Alexandria database", "space_group": "Cmcm", "cell": {"a": 3.81, "b": 11.607, "c": 3.883}, "sites": [["Co", "4c", 0, 0.0795, 0.25], ["Pt", "4c", 0, 0.4217, 0.25], ["Pt", "4c", 0, 0.7458, 0.25]]}}, "values": {"formation_energy_eV_per_atom": -0.124, "energy_above_hull_meV_per_atom": 29, "cohesive_energy_eV_per_atom": 5.49, "band_gap_eV": 0.0, "states_at_fermi_level_per_eV_per_atom": 0.71, "unenhanced_sommerfeld_coefficient_mJ_per_K2_per_mol_of_atoms": 1.68, "density_g_per_cm3": 17.51, "volume_Å3_per_atom": 14.2, "magnetic_order": "ferromagnetic", "kind_of_order_is_decided_in_this_method": false, "net_moment_μB_per_formula_unit": 2.78, "formation_energy_with_spin_orbit_eV_per_atom": -0.098, "band_gap_with_spin_orbit_eV": 0.0, "states_at_fermi_level_with_spin_orbit_per_eV_per_atom": 0.92, "dimensions_of_bonding": 3, "is_polar": false, "nearest_neighbours_Å": {"Co–Pt": 2.64}, "neighbours": {"Co": "10 Pt at 2.64 to 2.79 Å and 2 Co at 2.69 Å [cuboctahedron]", "Pt1": "6 Co (2 at 2.64 and 4 at 2.73 Å) and 6 Pt (2 at 2.66, 2 at 2.72 and 2 at 2.77 Å) [cuboctahedron]", "Pt2": "4 Co (2 at 2.67 and 2 at 2.79 Å) and 8 Pt (2 at 2.72, 4 at 2.73 and 2 at 2.77 Å) [cuboctahedron]"}, "lowest_mixture_of_other_formulas": [{"formula": "Co3Pt5", "space_group": "P4/mmm", "share_of_atoms": 0.727, "formation_energy_eV_per_atom": -0.149, "structure_is_from": "Alexandria"}, {"formula": "Co2Pt7", "space_group": "Fmmm", "share_of_atoms": 0.273, "formation_energy_eV_per_atom": -0.123, "structure_is_by_analogy": true}], "energy_above_that_mixture_meV_per_atom": 18}, "notes_on_the_results": {"notes": ["The crystal lies 29 meV per atom above another structure of this formula, one from Alexandria in space group I4/mmm. That structure has a formation energy of −0.152 eV per atom and 14.0 Å³ per atom, and is listed with 3 atoms in its primitive cell. On its own mesh of k-points, that structure's gap is zero in r²SCAN.", "The magnetic order is undecided, since the lowest states are too close to rank with confidence.", "Spin–orbit coupling's change in the states at the Fermi level is so large that it may come from a sharp peak in the density of states, and is then unreliable."]}, "run_times": {"relaxation_and_ground_state": ["The learned potential PET-OMat, first guess at the structure, which DFT may not use (6 atoms): 12 s on 4 vCPUs (Intel Xeon).", "Our DFT code, r²SCAN single point, 10 runs (6 atoms): from 12 s (120 k-points, spin-polarised) to 39 s (540 k-points, spin-polarised, light settings) on 4 vCPUs (AMD EPYC), summing to 4.1 min.", "Our DFT code, r²SCAN single point, 9 runs (spin-polarised): from 14 s (12 atoms, 270 k-points, light settings) to 51 s (24 atoms, 160 k-points, light settings) on 16 vCPUs (AMD EPYC), summing to 3.5 min.", "Our DFT code, r²SCAN relaxation, 5 runs (spin-polarised): from 14 s (6 atoms, 480 k-points, 6 steps) to 28 s (12 atoms, 288 k-points, 5 steps) on 16 vCPUs (AMD EPYC), summing to 1.8 min.", "Our DFT code, r²SCAN single point (6 atoms, 540 k-points, spin-polarised, light settings): 32 s on 4 vCPUs (AMD EPYC).", "Our DFT code, r²SCAN single point with band energies (6 atoms, 1,080 k-points, bands at 375 k-points, spin-polarised): 21 s on 16 vCPUs (AMD EPYC).", "Our DFT code, r²SCAN single point with density of states (6 atoms, 288 k-points, 2,304-point k-mesh for the density of states, spin-polarised): 11 s on 16 vCPUs (AMD EPYC).", "Our DFT code, r²SCAN+SOC single point with density of states (6 atoms, 288 k-points, 2,304-point k-mesh for the density of states): 2.0 min on 16 vCPUs (AMD EPYC).", "Together these used 2.4 vCPU-hours."]}}